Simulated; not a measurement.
{"formula": "Ca3AgSn3Bi2", "space_group": "P-62m", "property": "relaxed structure and formation energy", "method": {"name": "r²SCAN+rVV10", "program": "dft"}, "notes": ["A learned potential took the relaxation's first steps, and DFT finished it. No distortion of lower symmetry was looked for, except any that an order of spins or orbitals brings, so the crystal may be unstable against one.", "The values with spin–orbit coupling rest on a further run, with no atom moved. All the others leave it out.", "The hull is built from a list of measured and predicted phases of these elements, in the same method. Most of those were relaxed by a learned potential and then loosely by DFT, which in a few left the potential's cell as it was.", "In our tests the cohesive energies of 22 transition metals missed by 0.4 eV per atom on average, and a compound carries its elements' errors in proportion.", "Without spin–orbit coupling, which lowers free atoms of Tl, Pb, Bi and Po, the cohesive energy is too high.", "The states at the Fermi level are averaged over about 0.1 eV.", "Our list of phases has no other structure of this formula, so none was compared."], "values": {"formation_energy_eV_per_atom": -0.551, "energy_above_hull_meV_per_atom": 64, "cohesive_energy_eV_per_atom": 3.36, "band_gap_eV": 0.0, "states_at_fermi_level_per_eV_per_atom": 0.44, "unenhanced_sommerfeld_coefficient_mJ_per_K2_per_mol_of_atoms": 1.04, "density_g_per_cm3": 6.57, "volume_Å3_per_atom": 28.15, "magnetic_order": "none", "formation_energy_with_spin_orbit_eV_per_atom": -0.545, "band_gap_with_spin_orbit_eV": 0.0, "states_at_fermi_level_with_spin_orbit_per_eV_per_atom": 0.46, "dimensions_of_bonding": 3, "is_polar": false, "nearest_neighbours_Å": {"Ag–Sn": 2.9, "Ca–Ag": 3.19, "Sn–Bi": 3.21}, "neighbours": {"Ca": "1 Ag at 3.19 Å, 4 Bi at 3.34 Å and 6 Sn (4 at 3.55 and 2 at 3.78 Å)", "Ag": "6 Sn at 2.90 Å and 3 Ca at 3.19 Å", "Sn": "2 Ag at 2.90 Å (99° apart), 2 Bi at 3.21 Å, 2 Sn at 3.26 Å and 6 Ca (4 at 3.55 and 2 at 3.78 Å)", "Bi": "3 Sn at 3.21 Å and 6 Ca at 3.34 Å"}, "lowest_mixture_of_other_formulas": [{"formula": "CaAgBi", "space_group": "P6_3mc", "share_of_atoms": 0.333, "formation_energy_eV_per_atom": -0.65, "structure_is_from": "the Materials Project"}, {"formula": "CaSn2", "space_group": "R-3m", "share_of_atoms": 0.3, "formation_energy_eV_per_atom": -0.566, "structure_is_by_analogy": true}, {"formula": "Ca11Bi10", "space_group": "I4/mmm", "share_of_atoms": 0.233, "formation_energy_eV_per_atom": -0.98, "structure_is_from": "the Materials Project"}, {"formula": "Sn", "share_of_atoms": 0.133}], "energy_above_that_mixture_meV_per_atom": 64}, "structure": {"cell": {"a": 8.14, "c": 4.416}, "sites": [["Ca", "3f", 0.3915, 0, 0], ["Ag", "1a", 0, 0, 0], ["Sn", "3g", 0.7685, 0, 0.5], ["Bi", "2d", "1/3", "2/3", 0.5]], "relaxed_in": "r²SCAN+rVV10", "before_relaxation": {"source": "a calculated one from the Alexandria database", "space_group": "P-62m", "cell": {"a": 8.241, "c": 4.457}, "sites": [["Ca", "3f", 0.3921, 0, 0], ["Ag", "1a", 0, 0, 0], ["Sn", "3g", 0.7673, 0, 0.5], ["Bi", "2d", "1/3", "2/3", 0.5]]}}, "notes_on_the_results": {"notes": ["The formation energy is relative to fcc Ca, fcc Ag, grey Sn and rhombohedral Bi.", "No moments survive from a start with parallel spins."], "on_the_method": {"known_error": "On compounds with a large volume per atom in our tests, it missed measured formation enthalpies by 0.06 eV per atom and volumes by 1.7% on average. Its competing phases and elements may have used any of our builds. Put on one zero, their energies agreed within 0.13 meV per atom in nine of ten, but about one magnetic run in fifty ended in another state."}}, "run_times": {"relaxation_and_ground_state": ["The learned potential PET-MAD, first guess at the structure, which DFT may not use (9 atoms): 14 s on 4 vCPUs (AMD EPYC).", "r²SCAN+rVV10 single point, 4 runs (9 atoms): from 18 s (200 k-points, light settings) to 32 s (396 k-points) on 4 vCPUs (Intel Xeon), summing to 1.7 min.", "r²SCAN+rVV10 relaxation, 2 runs (9 atoms): 7 s (396 k-points, 3 steps) and 22 s (225 k-points, 4 steps) on 16 vCPUs.", "r²SCAN+rVV10 single point with band energies (9 atoms, 225 k-points, bands at 98 k-points): 14 s on 16 vCPUs (Intel Xeon).", "r²SCAN+rVV10 single point with density of states (9 atoms, 112 k-points, 896-point k-mesh for the density of states): 9 s on 16 vCPUs (AMD EPYC).", "r²SCAN+rVV10+SOC single point with density of states (9 atoms, 112 k-points, 896-point k-mesh for the density of states): 24 s on 16 vCPUs (AMD EPYC).", "Together these used 28 vCPU-minutes."]}}